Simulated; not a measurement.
{"formula": "ZrMnAl", "space_group": "Imma", "property": "plasma frequency and Fermi velocity", "method": {"name": "r²SCAN", "program": "The DFT code and BoltzTraP2 26.3.1", "known_error": "In our tests on 28 metals, its plasma frequencies missed the measured ones by 13% in the median and were mostly too high, most of all in the magnets Fe and FeSn, at 1.7 and 2.6 times the measured."}, "notes": ["BoltzTraP2 interpolated the bands from 2197 irreducible k-points. The sums over the Fermi surface are at 300 K, without spin–orbit coupling. The plasma frequency is Drude's, unscreened. All electrons are taken to have one mean free path λ, which isn't calculated. Correlations that make electrons heavier are left out.", "These are the figures of the magnetic order that is given, and can change much with that order.", "The remaining notes are on the crystal's structure and ground state.", "r²SCAN can give a metal moments that are too large, or that the real one lacks, and can choose the wrong order.", "r²SCAN's large moments on Mn made several metals' volumes over 5% too large in our tests."], "values": {"plasma_frequency_eV": 3.29, "rms_fermi_velocity_1e5_m_per_s": 3.23, "resistivity_times_mean_free_path_1e-16_ohm_m2": 16.1, "lowest_plasma_frequency_eV": 2.86, "highest_plasma_frequency_eV": 3.7, "resistivity_times_mean_free_path_along_best_axis_1e-16_ohm_m2": 13.1, "resistivity_times_mean_free_path_along_worst_axis_1e-16_ohm_m2": 18.5, "spin_polarisation_of_current_percent": 19}, "structure": {"cell": {"a": 5.34, "b": 5.307, "c": 7.362}, "sites": [["Zr", "4e", 0, 0.25, 0.6231], ["Mn", "4c", 0.25, 0.25, 0.25], ["Al", "4a", 0, 0, 0]], "relaxed_in": "r²SCAN", "starting_structure": "a calculated one from the Alexandria database"}, "ground_state": {"method": "r²SCAN", "program": "dft", "energy_above_hull_meV_per_atom": 26, "magnetic_order": "ferrimagnetic"}, "notes_on_the_results": {"notes": ["The plasma frequency is 3.70 eV along b, 3.24 along c and 2.86 along a, with a root mean square of 3.29.", "The resistivity times λ is 13.1 × 10⁻¹⁶ Ω m² along b, 17.7 along c and 18.5 along a, with a harmonic mean of 16.1.", "The mean plasma frequency is 2.54 eV for the majority spin and 2.09 eV for the minority spin, which add in squares. In these sums the two spins have 0.26 and 0.43 states per eV and atom, with root-mean-square velocities of 4.05 and 2.60 × 10⁵ m/s. With one relaxation time, the current's spin polarisation is 19%, in favour of the majority spin.", "The remaining notes are on the crystal's structure and ground state.", "The crystal lies 26 meV per atom above another structure of this formula, one from our own calculations in space group Cmcm."]}, "run_times": {"this_property": ["r²SCAN single point with band energies, 9 runs (6 atoms, 10×10×10 k-mesh, spin-polarised): from 14 s (bands at 308 k-points) to 21 s (bands at 732 k-points) on 16 vCPUs, summing to 2.7 min.", "BoltzTraP2, band interpolation and Boltzmann transport, 4 runs (6 atoms, 9 bands): from 5 s (125 irreducible k-points) to 27 s (2,197 irreducible k-points) on 4 vCPUs (Intel Xeon), summing to 47 s.", "Together these used 47 vCPU-minutes."]}}